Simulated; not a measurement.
{"material": "amorphous Zr₈₂Y₁₈ oxide", "family": "amorphous high-κ oxides", "design": {"base": "Zr", "second": "Y", "second_percent": 18, "third": null, "third_percent": 0, "fourth": null, "fourth_percent": 0, "nitrogen": 0}, "nominal_atomic_percent": {"O": 65.64, "Y": 6.19, "Zr": 28.18}, "method": "One cell of this glass, which learned potentials quenched from the melt and DFT then relaxed. One cell's values scatter about the glass's. Springs kept the hot anions from pairing. So fast a quench leaves more disorder than a real glass has, and the composition may really crystallise or unmix. VASP then calculated the cells in r²SCAN+rVV10 at one k-point, without spin. A cell counts as relaxed if no force is over 0.15 eV/Å. A learned potential proposes how the ions follow a strain or a field, and directions in which it slides are pinned. That can leave one cell's modulus a fifth too high. The moduli are Voigt's averages, an upper bound. Neighbours are counted within 1.32 times the cation's usual distance to its three nearest anions, and their means are over the cations. The mean bond length averages each kind of bond's median. The formation energy is from the elements' crystals and molecules, whose runs had their own cutoff and k-meshes, with no correction. The electrons' responses are plain r²SCAN's. The spectrum is of independent electrons on a finer mesh, with the empty bands raised by HSE06's shift. Tauc's line is fitted where α is 30,000 to 200,000 per cm, and no gap is given where it ends well below the cells' lowest transitions. The index is at 633 nm, from ε∞ in a finite field, with that spectrum's dispersion.", "check_against_measurements": {"summary": "Against measurements on dense films and bulk glasses of oxides and oxynitrides, this method's mean error, and its root-mean-square error in a change, were: density 1% low and 5% (45 cases); Young's modulus 18% low and 21% (29 cases); index 1% high and 3% (34 cases); dielectric constant κ 3% low and 37% (76 cases); Tauc gap 13% low and 23% (31 cases, and 1 with no value). Over amorphous materials of all sorts, they were 1% high and 2% for 50 bond lengths, and 1% high and 13% for 53 coordination numbers. No formation energy or thermal conductivity was compared.", "properties": {"density": {"bar": "met", "least_change_taken_as_resolved": "12%"}, "Young's modulus": {"bar": "missed, with an error in a change of 21% (23% among films), against a bar of 11% and 64% for predicting no change", "least_change_taken_as_resolved": "26%"}, "refractive index": {"bar": "missed, with an error in a change of 4.1% among films, against a bar of 3.5% and 19% for predicting no change", "least_change_taken_as_resolved": "7%"}, "dielectric constant κ": {"bar": "missed, with an error in a change of 37% (45% among films), against a bar of 15% and 90% for predicting no change", "least_change_taken_as_resolved": "57%"}, "Tauc gap": {"bar": "missed, with an error in a change of 23%, against a bar of 9% and 39% for predicting no change", "least_change_taken_as_resolved": "26%"}, "mean bond length": {"bar": "missed, with an error in a change of 2.7% among films, against a bar of 2% and 22% for predicting no change", "least_change_taken_as_resolved": "4%"}, "mean coordination number": {"bar": "missed, with an error in a change of 13% (15% among films), against a bar of 10% and 69% for predicting no change", "least_change_taken_as_resolved": "17%"}}}, "known_limit": "In the comparison with measurements, five of nine films with much La or Zr had a calculated κ of 1.6 to 1.8 times the measured one, though two of LaLuO₃ had a third too little. So a rise in κ that comes from adding either may not be real.", "atoms_in_the_cell": {"O": 65, "Y": 6, "Zr": 28}, "density_g_per_cm3": 5.418, "youngs_modulus_gpa": 157.005, "mean_coordination": 6.618, "mean_bond_length_angstrom": 2.155, "formation_energy_ev_per_atom": -3.723, "bulk_modulus_gpa": 146.631, "shear_modulus_gpa": 59.402, "failures": [], "structure_from_the_learned_potential": {"cubic_cell_side_angstrom": 10.804, "positions_angstrom": {"O": [[6.543, 10.349, 8.787], [0.676, 2.513, 2.508], [9.0, 1.492, 10.119], [3.884, 10.637, 1.71], [9.079, 7.584, 2.225], [10.187, 0.391, 7.252], [5.859, 2.024, 8.707], [8.215, 9.625, 5.847], [0.51, 4.582, 0.436], [2.074, 0.795, 3.739], [8.567, 4.143, 5.666], [0.423, 9.019, 8.527], [8.076, 6.855, 5.324], [2.624, 7.8, 0.12], [3.743, 9.412, 4.111], [1.819, 10.44, 10.571], [5.707, 1.937, 0.675], [0.12, 7.175, 0.37], [9.992, 1.702, 4.477], [6.137, 6.961, 3.578], [5.188, 7.878, 1.125], [0.381, 6.054, 5.867], [8.743, 5.704, 10.677], [2.469, 7.007, 8.523], [8.156, 5.064, 2.922], [6.795, 10.3, 0.607], [7.606, 1.584, 2.409], [3.291, 1.847, 8.813], [2.991, 10.082, 7.525], [3.149, 7.028, 5.847], [2.382, 1.772, 6.055], [10.643, 5.547, 8.849], [9.236, 10.166, 2.856], [2.685, 4.502, 9.145], [7.619, 7.737, 9.599], [3.281, 4.206, 6.648], [4.257, 9.759, 9.74], [0.619, 5.633, 2.89], [5.36, 4.605, 8.592], [5.748, 5.038, 0.553], [5.618, 9.13, 6.155], [0.505, 2.514, 9.205], [5.591, 6.404, 6.209], [3.157, 5.28, 0.937], [7.688, 5.545, 7.887], [4.736, 0.801, 6.262], [1.381, 8.981, 2.437], [0.358, 3.301, 6.388], [5.364, 7.187, 8.896], [6.003, 3.865, 5.901], [7.468, 3.578, 9.991], [5.501, 4.386, 3.278], [9.294, 3.353, 1.282], [2.832, 2.541, 0.994], [9.367, 7.603, 7.501], [7.461, 1.603, 6.458], [10.147, 8.344, 4.653], [9.035, 3.342, 7.99], [1.3, 9.353, 5.686], [3.425, 7.032, 3.106], [6.654, 9.819, 3.612], [9.574, 9.35, 10.5], [0.004, 0.446, 1.185], [2.562, 3.769, 3.885], [5.474, 1.343, 3.969]], "Y": [[4.333, 2.966, 4.995], [7.116, 3.568, 1.597], [7.096, 7.782, 7.196], [10.728, 0.289, 9.55], [4.327, 3.321, 10.214], [1.336, 7.281, 4.449]], "Zr": [[10.256, 9.231, 6.522], [7.053, 5.22, 4.691], [1.147, 2.497, 4.581], [5.941, 8.824, 10.243], [2.395, 8.981, 9.167], [3.255, 8.684, 1.819], [8.287, 8.452, 3.938], [2.019, 0.851, 1.587], [9.702, 3.626, 9.997], [6.789, 5.733, 9.704], [3.928, 5.909, 7.491], [9.745, 5.649, 1.739], [1.965, 3.05, 7.823], [6.48, 0.065, 5.409], [9.746, 5.419, 6.882], [6.929, 3.498, 7.621], [10.354, 9.11, 1.532], [2.819, 10.569, 5.458], [4.928, 6.012, 2.131], [1.84, 4.164, 2.001], [5.842, 0.402, 2.25], [4.712, 7.772, 4.873], [9.666, 7.507, 9.572], [9.417, 2.062, 6.422], [4.582, 0.38, 8.235], [1.752, 6.008, 10.22], [7.091, 1.113, 10.1], [9.579, 1.433, 2.468]]}}, "structure_relaxed_by_dft": {"cubic_cell_side_angstrom": 10.816, "positions_angstrom": {"O": [[6.549, 10.363, 8.794], [0.675, 2.51, 2.508], [9.016, 1.491, 10.166], [3.88, 10.648, 1.711], [9.091, 7.589, 2.233], [10.197, 0.389, 7.253], [5.872, 2.028, 8.718], [8.223, 9.626, 5.854], [0.508, 4.589, 0.442], [2.097, 0.805, 3.739], [8.584, 4.141, 5.683], [0.42, 9.021, 8.538], [8.097, 6.855, 5.344], [2.614, 7.817, 0.125], [3.755, 9.419, 4.1], [1.826, 10.462, 10.566], [5.704, 1.941, 0.682], [0.121, 7.184, 0.373], [9.997, 1.708, 4.477], [6.155, 6.98, 3.581], [5.186, 7.887, 1.12], [0.38, 6.101, 5.895], [8.751, 5.717, 10.689], [2.483, 7.018, 8.538], [8.159, 5.069, 2.935], [6.792, 10.316, 0.602], [7.615, 1.578, 2.391], [3.304, 1.861, 8.813], [2.988, 10.108, 7.536], [3.151, 7.042, 5.862], [2.372, 1.769, 6.063], [10.649, 5.549, 8.861], [9.245, 10.176, 2.856], [2.682, 4.513, 9.15], [7.623, 7.743, 9.622], [3.298, 4.206, 6.657], [4.258, 9.767, 9.744], [0.615, 5.64, 2.892], [5.368, 4.609, 8.611], [5.757, 5.043, 0.556], [5.622, 9.13, 6.157], [0.504, 2.516, 9.216], [5.602, 6.4, 6.204], [3.163, 5.288, 0.935], [7.698, 5.544, 7.9], [4.738, 0.789, 6.262], [1.381, 8.99, 2.433], [0.36, 3.317, 6.39], [5.38, 7.201, 8.881], [6.016, 3.862, 5.916], [7.477, 3.579, 10.016], [5.51, 4.395, 3.285], [9.304, 3.375, 1.297], [2.835, 2.549, 0.995], [9.371, 7.607, 7.516], [7.472, 1.596, 6.46], [10.16, 8.357, 4.651], [9.037, 3.328, 8.009], [1.309, 9.363, 5.692], [3.433, 7.031, 3.114], [6.664, 9.833, 3.609], [9.577, 9.357, 10.507], [0.01, 0.43, 1.184], [2.561, 3.778, 3.887], [5.495, 1.352, 3.971]], "Y": [[4.349, 2.978, 4.986], [7.12, 3.57, 1.615], [7.099, 7.786, 7.204], [10.739, 0.291, 9.555], [4.32, 3.333, 10.234], [1.335, 7.29, 4.448]], "Zr": [[10.272, 9.235, 6.529], [7.062, 5.228, 4.705], [1.148, 2.496, 4.581], [5.953, 8.842, 10.243], [2.394, 8.998, 9.166], [3.259, 8.693, 1.831], [8.297, 8.46, 3.941], [2.026, 0.851, 1.586], [9.717, 3.626, 10.015], [6.8, 5.737, 9.72], [3.937, 5.916, 7.505], [9.753, 5.647, 1.743], [1.969, 3.058, 7.826], [6.492, 0.059, 5.416], [9.753, 5.43, 6.894], [6.936, 3.497, 7.638], [10.364, 9.115, 1.527], [2.825, 10.582, 5.458], [4.947, 6.031, 2.132], [1.839, 4.166, 2.001], [5.846, 0.4, 2.255], [4.711, 7.772, 4.882], [9.673, 7.509, 9.583], [9.425, 2.072, 6.426], [4.592, 0.384, 8.246], [1.757, 6.025, 10.238], [7.099, 1.126, 10.125], [9.591, 1.429, 2.464]]}}, "run_times": ["melt and quench on the learned potential PET-MAD-S 1.6 (with VASP's single points, to correct its pressure), 6 runs (99 atoms): 3,879 to 8,011 s each on 4 vCPUs (AMD EPYC, Intel Xeon).", "r²SCAN+rVV10 relaxation in VASP, 6 runs (99 atoms): 312 to 1,012 s each on 16 vCPUs (AMD EPYC, Intel Xeon).", "r²SCAN response to a field in VASP, 4 runs (99 atoms): 750 to 2,543 s each on 16 vCPUs (AMD EPYC).", "r²SCAN+rVV10 force constants in VASP, 4 runs (99 atoms): 632 to 868 s each on 16 vCPUs (AMD EPYC).", "r²SCAN+rVV10 elastic constants in VASP, 6 runs (99 atoms): 657 to 1,642 s each on 16 vCPUs (AMD EPYC, Intel Xeon).", "HSE06 levels in VASP, 4 runs (99 atoms): 285 to 394 s each on 16 vCPUs (AMD EPYC, Intel Xeon).", "r²SCAN optical spectrum in VASP, 4 runs (99 atoms): 704 to 2,344 s each on 16 vCPUs (AMD EPYC, Intel Xeon)."]}